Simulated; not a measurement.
{"formula": "PbS", "space_group": "Fm-3m", "property": "point defect", "of": {"defect": "Li on Pb's site"}, "method": {"name": "r²SCAN+rVV10 supercell at one k-point, searched from several starting structures in PBEsol, corrected for its size, and set against HSE06's band edges, with the energies of the states that are stable or nearly so from a larger supercell of 128 atoms", "program": "VASP 6.6.1, with our DFT code for the band edges and the permittivity, and pydefect 0.10.1 for the correction", "known_error": "Twenty-four acceptors' levels were 0.26 eV from measured ones on average, and mostly too deep; formation energies were 0.5 eV off for Schottky and Frenkel pairs, nearly all in halides, and a like calculation of neutral oxygen vacancies was 0.8 eV off; those tests had no larger supercell, with which 21 acceptors' error fell from 0.22 to 0.16 eV."}, "notes": ["Charges from +1 to −1 were calculated, in a supercell of 54 atoms whose images lie 12.6 Å apart. There, at one mean-value k-point, away from Γ, VASP relaxed eight defect structures with PBEsol, and then, with r²SCAN+rVV10, the best at each charge that the defect held. A relaxation stops, often at its first step in the second functional, once it is predicted to gain under 4 meV more in the first or 8 meV in the second, and that gain is counted. One that runs out of steps may have up to 50 meV left. The size correction (after Kumagai and Oba) uses a static permittivity of over 200.", "The remaining notes are on the crystal's structure and ground state.", "The ground state's two gaps alone don't show whether spin–orbit coupling has inverted the bands.", "Without spin–orbit coupling, the gap in r²SCAN+rVV10 of a compound of Pb, Bi or Po can be far wider than the real one, as it is in PbTe and Bi₂Te₃.", "With spin–orbit coupling a gap in r²SCAN+rVV10 is usually too narrow, unless the bands are inverted, so it needn't be nearer the real one than the gap without."], "caution": "Some of these results are doubtful; see the notes after them.", "values": {"host_band_gap_eV": 0.81, "stable_charges": [0, -1], "transition_levels": [{"charges": "0/-1", "above_valence_band_eV": 0.0, "below_conduction_band_eV": 0.8, "kind": "shallow acceptor"}], "formation_energy_with_fermi_level_at_valence_band_top_eV": {"0": 0.33, "-1": 0.34}, "formation_energy_with_fermi_level_in_mid_gap_eV": -0.07, "growth_for_these_energies": {"favours_the_defect": "most", "chemical_potentials_from_elements_at_0_K_eV": {"Li": -2.27, "Pb": -1.34}, "in_equilibrium_with": ["elemental S", "solid Li₂S from the Materials Project"]}}, "structure": {"cell": {"a": 5.941}, "sites": [["Pb", "4a", 0, 0, 0], ["S", "4b", 0.5, 0.5, 0.5]], "relaxed_in": "r²SCAN+rVV10", "starting_structure": "a measured one from the Crystallography Open Database"}, "ground_state": {"method": "r²SCAN+rVV10", "program": "our DFT code", "energy_above_hull_meV_per_atom": 0, "magnetic_order": "none"}, "notes_on_the_results": {"notes": ["Aligned by the mean electrostatic potential, HSE06's valence-band top lies 0.16 eV below r²SCAN+rVV10's, and its conduction-band bottom 0.06 eV above r²SCAN+rVV10's, whose gap is 0.59 eV with the supercell's settings. These values leave out spin–orbit coupling, which narrows the ground state's gap by 0.48 eV. Unless it is said below, a deep level stays put while those edges move, so its depth changes by that edge's shift.", "With r²SCAN+rVV10, VASP also relaxed the states that are stable or nearly so in a larger supercell, of 128 atoms whose images lie 16.8 Å apart, and corrected them likewise. That changed their energies by +0.09 eV at −1. The results include those changes, while the structures and any other state's energy are the first cell's. Counting from the valence-band top, the first cell alone gave (0/−1) shallow, under 0.01 eV from the valence-band top by a hydrogen-like model.", "The level (0/−1) is shallow: no deeper state of its hole was found by a search that began in PBEsol, and a hydrogen-like model with a calculated band mass of 0.16 free-electron masses binds it by under 0.01 eV.", "At a charge of −1, it has 6 S at 2.74 to 3.04 Å, where Pb had 6 S at 2.97 Å.", "With the Fermi level at the valence-band top, the formation energy is 1.32 eV at a charge of +1. By these runs that charge is never stable, and in a larger cell the defect may not keep it.", "With the Fermi level less than 0.47 eV below the conduction-band bottom its energy is below zero, so it would form until it had pushed the Fermi level back.", "Places off the site weren't searched at a charge of −1, and so small an ion may lie lower at one. Only the nearest neighbours are listed, so longer bonds may be left out."]}, "run_times": {"this_property": ["Our DFT code, r²SCAN single point, 2 runs (2 atoms): 3 s (6×6×6 k-mesh) and 3 s (9×9×9 k-mesh) on 4 vCPUs.", "Our DFT code, r²SCAN single point with band energies, 3 runs (2 atoms): from 2 s (432 k-points, bands at 12 k-points) to 4 s (7×7×7 k-mesh, bands at 4 k-points) on 4 vCPUs (AMD EPYC), summing to 10 s.", "Our DFT code, HSE06 single point with band energies (2 atoms, 7×7×7 k-mesh, bands at 1 k-point): 10 s on 16 vCPUs (AMD EPYC).", "Our DFT code, r²SCAN DFPT Γ-point phonons, permittivity and Born charges with their ground state (2 atoms, 9×9×9 k-mesh, 9×9×9 k-mesh for the density and further k-points of its own for the field's response): 24 s on 4 vCPUs (AMD EPYC).", "Our DFT code, r²SCAN DFPT Γ-point phonons with their ground state (2 atoms, 14×14×14 k-mesh): 8 s on 16 vCPUs (AMD EPYC).", "pydefect, finite-size charge corrections, 8 runs: 1 to 2 s each on 4 vCPUs (AMD EPYC), summing to 14 s.", "Its runs, timed or not, include those on the perfect crystal, and any on an element, but not those behind its hull of competing phases."]}}